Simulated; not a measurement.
{"formula": "KCoF3", "space_group": "Pm-3m", "property": "magnetic ordering temperature, exchange couplings and magnons", "method": {"name": "r²SCAN+U (U = 2.3 eV on Co) fit to collinear orders' energies, with a classical Monte Carlo", "program": "The DFT code and UppASD 6.0.2", "known_error": "On oxides and fluorides with a U it was mostly too low, and came within a quarter of the measured ordering temperature for 7 of 9 in our first test but only 1 of 11 in a second, where it gave 0.1 to 2 times the measured one, and it was far too high for a ferromagnetic iodide."}, "notes": ["The couplings are from the energies of collinear orders, with the relaxed crystal held. 9 runs were made, in cells of up to 20 atoms. The k-meshes have 32 to 64 points.", "The magnons are from linear spin-wave theory without anisotropy.", "The Curie–Weiss temperature is much rougher than an ordering temperature, and can have the wrong sign where couplings compete.", "A coupling's neighbours are the number of such pairs that an atom of its first site has, on average.", "With the same couplings, quantum spins S would have mean-field and Curie–Weiss temperatures (S + 1)/S times as large as these classical ones.", "With a U the couplings and magnons may still be too strong. Classical spins order too low, which can hide that in the temperature.", "The remaining notes are on the crystal's structure and ground state.", "In our tests on five chlorides and bromides, the gap in r²SCAN with a U was up to 1.5 eV too narrow. We have tested no fluoride, whose gap may be several eV too narrow.", "r²SCAN+U can choose the wrong magnetic order, or give one to a crystal that really has none."], "structure": {"cell": {"a": 4.064}, "sites": [["K", "1a", 0, 0, 0], ["Co", "1b", 0.5, 0.5, 0.5], ["F", "3c", 0, 0.5, 0.5]], "relaxed_in": "r²SCAN+U (U = 2.3 eV on Co)", "starting_structure": "a measured one from the Crystallography Open Database"}, "values": {"neel_temperature_K": 137, "mean_field_temperature_K": 193, "curie_weiss_temperature_K": -207, "model_keeps_the_order": true, "magnon_bandwidth_meV": 33, "fastest_magnon_speed_km_per_s": 12, "mean_spins_with_what_they_induce_μB": {"Co": 3.0}, "chief_couplings": [{"pair": "Co–Co", "distance_Å": 4.06, "neighbours": 6, "spins": "opposed", "J_meV": -8.6}, {"pair": "Co–Co", "distance_Å": 5.75, "neighbours": 12, "spins": "parallel", "J_meV": -0.13}, {"pair": "Co–Co", "distance_Å": 8.13, "neighbours": 6, "spins": "parallel", "J_meV": -0.04}]}, "measured": ["The measured magnetic order is antiferromagnetic, in a G-type pattern, at low temperature (quoted by Kholid et al., Nature Communications, 2023).", "The measured Néel temperature is 115 K (quoted by Guster et al., arXiv:2411.00974, 2024).", "A real order can be non-collinear, or repeat over a longer distance than any of the few arrangements that are calculated.", "Measured: Curie-Weiss temperature -125 K.", "Measured: Néel temperature 125 K.", "Measured: Néel temperature 114 K (cubic perovskite)."], "ground_state": {"method": "r²SCAN+U", "program": "dft", "energy_above_hull_meV_per_atom": 0, "magnetic_order": "antiferromagnetic"}, "notes_on_the_results": {"notes": ["They are fitted to E = −Σ J e·e over pairs of unit vectors, so a positive J favours parallel spins. There are 4 couplings, out to 8.1 Å, which take in those of longer bonds. Of the couplings, 1 is too small to tell from none, and taken as none. The fit misses the energies by 0.04 meV per spin, where those energies span 52 meV per spin.", "All of one atom's couplings add up to: Co +49.9 meV. In such a sum each counts as positive where it favours this order. In the model, parallel spins lie 52 meV per spin above this order, with the structure held.", "In the model this order is stable against every small turn, so no spiral, canting or other order lies lower."]}, "run_times": {"this_property": ["r²SCAN+U single point, 9 runs (spin-polarised): from 6 s (10 atoms, 4×4×4 k-mesh) to 36 s (20 atoms, 36 k-points) on 4 vCPUs, summing to 3.1 min.", "UppASD, classical Heisenberg Monte Carlo temperature scan with the model's ground state and spin waves (2 spins and 24 couplings per cell, supercells of some thousands of spins): 19 s on 16 vCPUs (Intel Xeon).", "Together these used 17 vCPU-minutes."]}}